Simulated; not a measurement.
{"formula": "KGd2CuMo4O16", "space_group": "C2/c", "property": "magnetic ordering temperature, exchange couplings and magnons", "method": {"name": "r²SCAN fit to collinear orders' energies, with a classical Monte Carlo", "program": "The DFT code and UppASD 6.0.2", "known_error": "Our tests had too few crystals with such spins to give its error."}, "notes": ["These values belong to the calculated collinear order, which may well not be the real one, and another order would have others.", "The couplings are from the energies of collinear orders, with the relaxed crystal held. 14 runs were made, in cells of up to 96 atoms. The k-meshes have 8 to 24 points.", "The Curie–Weiss temperature is much rougher than an ordering temperature, and can have the wrong sign where couplings compete.", "A coupling's neighbours are the number of such pairs that an atom of its first site has, on average.", "With the same couplings, quantum spins S would have mean-field and Curie–Weiss temperatures (S + 1)/S times as large as these classical ones.", "The model leaves out the spins' dipolar energy, which matters where they order at a few kelvin.", "The remaining notes are on the crystal's structure and ground state.", "The gap in r²SCAN is typically 20 to 30% too narrow, by our tests.", "r²SCAN can choose the wrong magnetic order, or give one to a crystal that really has none."], "caution": "Some of these results are doubtful; see the notes after them.", "values": {"neel_temperature_K": 0.15, "mean_field_temperature_K": 1.0, "curie_weiss_temperature_K": -1.4, "model_keeps_the_order": true, "magnon_bandwidth_meV": 0.078, "fastest_magnon_speed_km_per_s": 0.037, "mean_spins_with_what_they_induce_μB": {"Gd": 7.0}, "chief_couplings": [{"pair": "Gd–Gd", "distance_Å": 3.87, "neighbours": 1, "spins": "opposed", "J_meV": -0.17}, {"pair": "Gd–Gd", "distance_Å": 3.93, "neighbours": 1, "spins": "opposed", "J_meV": -0.09}, {"pair": "Gd–Gd", "distance_Å": 3.98, "neighbours": 1, "spins": "opposed", "J_meV": -0.04}, {"pair": "Gd–Gd", "distance_Å": 5.27, "neighbours": 2, "spins": "parallel", "J_meV": -0.02}, {"pair": "Gd–Gd", "distance_Å": 6.51, "neighbours": 1, "spins": "opposed", "J_meV": -0.02}, {"pair": "Gd–Gd", "distance_Å": 6.86, "neighbours": 2, "spins": "parallel", "J_meV": -0.01}]}, "structure": {"cell": {"a": 5.269, "b": 12.674, "c": 19.434, "beta": 93.38}, "sites": [["K", "4e", 0, 0.0319, 0.25], ["Gd", "8f", 0.0006, 0.1467, 0.4674], ["Cu", "4e", 0, 0.3118, 0.25], ["Mo", "8f", 0.0105, 0.2558, 0.6484], ["Mo", "8f", 0.018, 0.4388, 0.0929], ["O", "8f", 0.1053, 0.41, 0.3277], ["O", "8f", 0.1261, 0.1372, 0.8283], ["O", "8f", 0.1584, 0.3327, 0.043], ["O", "8f", 0.1767, 0.2385, 0.5685], ["O", "8f", 0.2261, 0.4528, 0.6025], ["O", "8f", 0.2323, 0.2932, 0.715], ["O", "8f", 0.2432, 0.0197, 0.5385], ["O", "8f", 0.2441, 0.3473, 0.8671]], "relaxed_in": "r²SCAN", "starting_structure": "a measured one from the Crystallography Open Database"}, "ground_state": {"method": "r²SCAN", "program": "dft", "energy_above_hull_meV_per_atom": 0, "magnetic_order": "antiferromagnetic", "kind_of_order_is_decided_in_this_method": false}, "notes_on_the_results": {"notes": ["They are fitted to E = −Σ J e·e over pairs of unit vectors, so a positive J favours parallel spins. There are 8 couplings, out to 8.4 Å, which take in those of longer bonds. Of the couplings, 2 are too small to tell from none, and taken as none. The fit has no separate term for one bond within that reach, at 6.64 Å, so its coupling is either missing or taken in by others. The fit misses the energies by 0.00 meV per spin, where those energies span 0.32 meV per spin.", "All of one atom's couplings add up to: Gd +0.27 meV. In such a sum each counts as positive where it favours this order. In the model, parallel spins lie 0.32 meV per spin above this order, with the structure held.", "In the model this order is stable against every small turn, so no spiral, canting or other order lies lower.", "In one direction its order has next to no stiffness, since its layers or chains are hardly coupled or since couplings cancel, and a lone layer or chain of such spins never quite orders. So the Monte Carlo's figure is only an estimate: the temperature at which the order spreads across the finite sample that was simulated, or across one of its layers. Whether and where the real crystal orders would depend on its anisotropy and on quantum fluctuations, which are left out.", "The magnons are from linear spin-wave theory without anisotropy. The long waves' speed in the slowest direction couldn't be settled.", "The remaining notes are on the crystal's structure and ground state.", "The magnetic order is undecided, since the lowest states are too close to rank with confidence."]}, "run_times": {"this_property": ["r²SCAN single point, 14 runs (spin-polarised): from 21 s (48 atoms, 24 k-points) to 99 s (96 atoms, 12 k-points) on 16 vCPUs (AMD EPYC), summing to 14 min.", "UppASD, classical Heisenberg Monte Carlo temperature scan with the model's ground state and spin waves (4 spins and 16 couplings per cell, supercells of some thousands of spins): 77 s on 16 vCPUs (AMD EPYC).", "Together these used 4.0 vCPU-hours."]}}